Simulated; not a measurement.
{"formula": "Ti3MnNi2Al3", "space_group": "P-62m", "property": "magnetic ground state among collinear orders", "method": {"name": "r²SCAN", "program": "dft", "known_error": "On metals of V to Ni other than oxides and halides in our tests, it told rightly whether a magnet has a net moment or is an antiferromagnet in 82 of 96, made strong magnets' net moments 14% too large on average, and gave moments to 13 of 22 that have no magnetic order. Its competing phases and elements may have used any of our builds. Put on one zero, their energies agreed within 0.13 meV per atom in nine of ten, but about one magnetic run in fifty ended in another state."}, "notes": ["The moments are spins alone, and a site's is that within a sphere whose radius is about 0.4 of its atom's shortest bond.", "The polarisation is averaged over about 0.1 eV.", "Moments that are too large can reverse the polarisation's sign, as they do in iron.", "In our tests r²SCAN made most magnetic metals' net moments too large, a few by over half. A weak moment can be several times too large, and even a large one may not be real."], "caution": "Some of these results are doubtful; see the notes after them.", "structure": {"cell": {"a": 7.096, "c": 2.883}, "sites": [["Ti", "3f", 0.2699, 0, 0], ["Mn", "1b", 0, 0, 0.5], ["Ni", "2c", "1/3", "2/3", 0], ["Al", "3g", 0.6167, 0, 0.5]], "relaxed_in": "r²SCAN", "starting_structure": "a calculated one from the Alexandria database"}, "values": {"magnetic_order": "ferrimagnetic", "kind_of_order_is_decided_in_this_method": false, "net_moment_μB_per_formula_unit": 0.68, "magnetisation_T": 0.063, "site_moments_μB": {"Ti": 0.15, "Mn": -0.28, "Ni": 0.13}, "spin_polarisation_at_fermi_level_percent": 49, "list_of_orders": [{"order": "the ground state's order (spins opposed in all of the Mn–Ti pairs at 2.40 Å)", "energy_meV_per_magnetic_atom": 0}, {"order": "no moments", "energy_meV_per_magnetic_atom": 1.9}]}, "ground_state": {"method": "r²SCAN", "program": "dft", "energy_above_hull_meV_per_atom": 129}, "notes_on_the_results": {"notes": ["By their coarse meshes of k-points, the list's energies can be several meV off.", "The magnetic order is undecided, since the lowest states are too close to rank with confidence. One of them has no moments, and the values are for another. Spins are opposed in all of the Mn–Ti pairs at 2.40 Å and in none of the Mn–Mn pairs at 2.88 Å. DFT often gives a metal weak moments that the real one lacks, so this one's may not be real.", "This is the lowest state found from 15 collinear starts. The list's distances and energies, per Ti or Mn atom, are from rougher runs with fewer k-points, on the structure relaxed from parallel spins. With the two compared states relaxed and with the full k-points, the best other state whose large spins aren't parallel, which has no moments, lies 1.3 meV per Ti or Mn atom higher."]}}